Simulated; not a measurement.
{"formula": "EuZrSe3", "space_group": "Pnma", "property": "dilute substitutional solute", "of": {"solute": "Mn"}, "method": {"name": "r²SCAN supercell, relaxed in a fixed cell and corrected for its strain", "program": "dft", "known_error": "In pure non-magnetic metals, plain r²SCAN missed 22 measured heats of solution by 0.13 eV on average and up to 0.5, 32 changes of volume by 0.6 Å³ and up to 3.8, with transition metals' the worst, and 18 bindings with a vacancy by 0.07 eV and up to 0.2, and all three heats at saturation were 0.3 to 0.7 eV too high; no compound was checked; no magnet was checked in this functional."}, "notes": ["One atom of Mn took the place of one of Zr or Eu or Se in an antiferromagnetic supercell of 60 atoms that repeats every 9.8 Å, and the atoms were relaxed in the fixed cell. Each of five unlike sites was calculated.", "An element's sites are numbered in the order in which the structure lists them.", "The remaining notes are on the crystal's structure and ground state.", "r²SCAN can make the volume of a compound of divalent Eu 5% too small.", "r²SCAN can choose the wrong magnetic order in a metal."], "caution": "The crystal's structure or ground state is in some doubt; see the notes after the results.", "values": {"replaces": "Zr", "heat_of_solution_from_its_element_eV": -0.57, "chemical_potential_of_the_replaced_atom_for_that_heat_from_its_element_eV": -3.01, "heat_of_solution_at_saturation_eV": 0.45, "change_of_volume_Å3_per_solute_atom": -0.5, "solute_moment_μB": 4.3}, "structure": {"cell": {"a": 8.949, "b": 3.961, "c": 14.302}, "sites": [["Eu", "4c", 0.0581, 0.25, 0.179], ["Zr", "4c", 0.3264, 0.25, 0.946], ["Se", "4c", 0.2057, 0.25, 0.7807], ["Se", "4c", 0.3427, 0.25, 0.5188], ["Se", "4c", 0.4861, 0.25, 0.1092]], "relaxed_in": "r²SCAN", "starting_structure": "a measured one from the Crystallography Open Database"}, "ground_state": {"method": "r²SCAN", "program": "dft", "energy_above_hull_meV_per_atom": 8, "magnetic_order": "antiferromagnetic", "kind_of_order_is_decided_in_this_method": false}, "notes_on_the_results": {"notes": ["Its heat of solution on Zr is −0.57 eV, counted from antiferromagnetic δ-Mn (space group Im-3m, lower in r²SCAN than its usual form), so dissolving it gives off heat. That is for the growth of the host that favours the solute most, with a chemical potential, counted from the element at 0 K, of −3.01 eV for Zr, in equilibrium with solid EuSe from the Materials Project, solid ZrSe₂ from the Materials Project and solid Eu₅Zr₃Se₁₂ (structure by analogy). The heat would be 0.10 eV on Eu, 2.39 eV on Se3, 2.93 eV on Se1 and 3.14 eV on Se2, in the growth that favours each. So those differences needn't be site preferences. The Mn prefers the site of Zr to that of Eu by 0.67 eV where the host is grown poorest in Zr or Eu, and the site of Zr to that of Eu by 0.19 eV where it is poorest in Se. At saturation the heat on Zr is 0.45 eV, with chemical potentials, counted from the elements at 0 K, of −1.02 eV for Mn and −3.01 eV for Zr, in equilibrium with solid EuSe from the Materials Project, solid ZrSe₂ from the Materials Project, solid MnSe from the Materials Project and solid Eu₅Zr₃Se₁₂ (structure by analogy). That heat depends on how stable solid Eu₅Zr₃Se₁₂ really is, for which only a predicted structure was used. The higher the heat at saturation, the less dissolves.", "With the Mn on Zr, relaxing moves the nearest atoms: 6 Se by between 0.05 Å inwards and 0.05 Å outwards. The Mn stays on the site, and as nearest neighbours has 6 Se at 2.57 to 2.76 Å. By the cell's stress and the host's bulk modulus, each atom of Mn would shrink the crystal by 0.5 Å³, or 2% of a mean atom's volume. The Mn has a moment of 4.29 μB. A real solute's may fluctuate or be screened, which this calculation can't show, and its size and heat depend on it. The cell has a net moment of 4.93 μB, along the solute's.", "On Eu the Mn would change the volume by +3.4 Å³, ends 1.15 Å off the site, has a moment of 4.26 μB, and has 3 Se at 2.47 to 2.58 Å. On Se3 it would change the volume by +0.2 Å³, ends 1.68 Å off the site, has a moment of 4.08 μB, and has 3 Se at 2.49 to 2.60 Å and 1 Zr at 2.84 Å. On Se1 it would change the volume by −1.7 Å³, ends 1.40 Å off the site, has a moment of 4.28 μB, and has 3 Se at 2.57 to 2.68 Å. On Se2 it would change the volume by −0.3 Å³, ends 0.82 Å off the site, has a moment of 4.38 μB, and has 2 Se at 2.70 Å.", "No site between the atoms was calculated. Each cell was relaxed again after the Mn had been pushed 0.3 Å off its place, so that no symmetry could hold it. That gained no more than 0.02 eV. A lower form may still have been missed. Zero-point motion and the entropy of vibrations are left out.", "The remaining notes are on the crystal's structure and ground state.", "The magnetic order is undecided, since the lowest states are too close to rank with confidence.", "r²SCAN puts europium's filled 4f states too high, which often closes a gap. In that functional the crystal's electrons nearly fill whole bands, so the real one may well be a semiconductor."]}, "run_times": {"this_property": ["Choice of a supercell: 2 s on 16 vCPUs (AMD EPYC).", "r²SCAN single point, 18 runs (spin-polarised): from 2.0 min (60 atoms, 12 k-points) to 34 min (60 atoms, 112 k-points) on 16 vCPUs (Intel Xeon), summing to 3.1 h.", "r²SCAN relaxation in a fixed cell, 15 runs (60 atoms, 12 k-points, spin-polarised): from 3.7 min (5 steps) to 17 min (13 steps) on 16 vCPUs (Intel Xeon), summing to 2.1 h.", "Together these used 84 vCPU-hours.", "Its runs, timed or not, include those on the perfect crystal, but not any shared ones behind its elements' energies and its competing phases."]}}